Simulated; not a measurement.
{"formula": "RbCdCl3", "space_group": "Pnma", "property": "point defect", "of": {"defect": "Tm on Cd's site"}, "method": {"name": "DD-RSH-CAM supercell at one k-point, with the atoms held where r²SCAN+rVV10 left them after a search in PBEsol, and corrected for its size, with the 4f electrons of Tm held in the core, as many as Tm³⁺ has", "program": "VASP 6.6.1, with our DFT code for the band gap and the permittivities, and pydefect 0.10.1 for the correction", "known_error": "This sort of defect wasn't checked systematically, but donors' levels deeper than 0.1 eV were 0.4 eV from measured ones on average, and anion vacancies' 0.2 eV; any level at which the 4f shell of Tm gains or loses an electron is missing, and so is any charge that needs one."}, "notes": ["Charges from +1 to −1 were calculated, in a supercell of 60 atoms whose images lie 9.7 Å apart. There, at one mean-value k-point, away from Γ, VASP relaxed 13 defect structures with PBEsol, and then, with r²SCAN+rVV10, the best at each charge that the defect held. A relaxation stops, often at its first step in the second functional, once it is predicted to gain under 4 meV more in the first or 8 meV in the second, and that gain is counted. One that runs out of steps may have up to 50 meV left. The size correction (after Kumagai and Oba) uses a static permittivity of 5.5 to 7.6 by axis.", "VASP then ran DD-RSH-CAM on four of the defect's structures and on the perfect cell, with the atoms held. Those are the states that were stable in r²SCAN or might become so, and the hybrid hasn't tested any other charge. The valence-band top is the perfect cell's highest level, moved by r²SCAN's step from its k-point to the true top, and the gap of 7.1 eV is DD-RSH-CAM's by our DFT code. DD-RSH-CAM's share of exact exchange falls from 100% at short range to 34% at long range, which is the inverse of the crystal's electronic permittivity, and is half way between at 0.4 Å.", "The 4f electrons of Tm are held in the core, so any band edge, level or trapping that they would bring is left out.", "This Tm has its usual valence at a charge of +1, so at −1 the last electrons may be trapped on the host's atoms beside it. Only the nearest neighbours are listed, so longer bonds may be left out.", "The remaining notes are on the crystal's structure and ground state.", "The gap of a halide in r²SCAN+rVV10 is typically 25 to 35% too narrow, by our tests."], "caution": "Some of these results are doubtful; see the notes after them.", "structure": {"cell": {"a": 8.882, "b": 4.017, "c": 14.893}, "sites": [["Rb", "4c", 0.0745, 0.25, 0.1736], ["Cd", "4c", 0.334, 0.25, 0.9434], ["Cl", "4c", 0.2125, 0.25, 0.7909], ["Cl", "4c", 0.331, 0.25, 0.5043], ["Cl", "4c", 0.4737, 0.25, 0.1012]], "relaxed_in": "r²SCAN+rVV10", "starting_structure": "a measured one from the Crystallography Open Database"}, "values": {"host_band_gap_eV": 7.05, "stable_charges": [1, -1], "further_charges_may_be_stable": true, "transition_levels": [{"charges": "+1/-1", "above_valence_band_eV": 6.06, "below_conduction_band_eV": 1.0}]}, "ground_state": {"method": "r²SCAN+rVV10", "program": "our DFT code", "energy_above_hull_meV_per_atom": 0, "magnetic_order": "none"}, "notes_on_the_results": {"notes": ["As the Fermi level rises through the gap, the defect's charge goes from +1 to −1. (+1/−1) lies 6.06 eV above the valence-band top and 1.00 eV below the conduction-band bottom. It takes more than one electron at once, but there the charge 0 lies 0.01 eV higher, so near that a negative U isn't shown.", "Counting from the valence-band top, the study from r²SCAN+rVV10's energies, in HSE06's gap of 5.1 eV, has (+1/0) at 3.99 eV. That puts (+1/0) 1.13 eV below HSE06's conduction-band bottom. That study's energy at a charge of 0 isn't plain r²SCAN's, whose self-interaction tends to spread a carrier. The trapped electron's energy is taken from its orbital, as calculated in the same structure without that carrier.", "At a charge of +1, it has 6 Cl at 2.51 to 2.65 Å, where Cd had 6 Cl at 2.52 to 2.72 Å. At a charge of −1, it has 6 Cl at 2.50 to 2.65 Å, where Cd had 6 Cl at 2.52 to 2.72 Å, and one Cl atom has moved 1.1 Å off its site.", "With self-interaction taken out, the study in r²SCAN traps an electron 1.13 eV from the conduction-band bottom, at a charge of 0. Methods can differ by half an eV or more on such a carrier, even on one structure.", "No starting structure put a second electron into the first one's distortion, so a state with two may lie lower than any here, which would deepen its level or add one.", "The remaining notes are on the crystal's structure and ground state.", "Learned potentials relaxed some other structures of this formula and put them higher, and DFT didn't calculate them, so one may still be lower."]}, "run_times": {"this_property": ["Our DFT code, r²SCAN DFPT permittivity and Born charges with their ground state (20 atoms, 20 k-points, further k-points of its own for the field's response): 18 s on 16 vCPUs (AMD EPYC).", "Our DFT code, RPA@r²SCAN dielectric matrix at one q-point with its ground state (20 atoms, 2 k-points, 2,217 empty bands, 100 eV screening cutoff): 77 s on 16 vCPUs (AMD EPYC).", "Our DFT code, DD-RSH-CAM single point (20 atoms, 18 k-points): 2.0 min on 16 vCPUs (AMD EPYC).", "Our DFT code, DD-RSH-CAM's screened stand-in single point with band energies (20 atoms, 18 k-points, bands at 2 k-points): 3.2 min on 16 vCPUs (AMD EPYC).", "Our DFT code, r²SCAN single point, 2 runs (20 atoms): 18 s (20 k-points) and 30 s (84 k-points) on 4 vCPUs (AMD EPYC).", "Our DFT code, r²SCAN single point with band energies, 2 runs (20 atoms, 20 k-points): 10 s (bands at 22 k-points) and 18 s (bands at 61 k-points) on 16 vCPUs (AMD EPYC).", "Our DFT code, HSE06 single point with band energies (20 atoms, 18 k-points, bands at 2 k-points): 2.5 min on 16 vCPUs (AMD EPYC).", "Our DFT code, r²SCAN single point with band energies (20 atoms, 32 k-points, bands at 4 k-points): 23 s on 4 vCPUs (AMD EPYC).", "Our DFT code, r²SCAN DFPT Γ-point phonons, permittivity and Born charges with their ground state (20 atoms, 20 k-points, further k-points of its own for the field's response): 61 s on 16 vCPUs (AMD EPYC).", "pydefect, finite-size charge corrections, 21 runs: 2 to 4 s each on 4 vCPUs (AMD EPYC), summing to 58 s.", "Its runs, timed or not, include those on the perfect crystal, and the semilocal search for the defect's structures."]}}